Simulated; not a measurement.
{"material": "amorphous SiO₂/largely crystalline HfO₂ with an oxide layer of 50% In and 50% Mo", "family": "dipole layers between amorphous silica and largely crystalline hafnia", "design": {"dopant": "Mo", "codopant": "In", "share": 50}, "added_cations_1e14_per_cm2": {"In": 3.63, "Mo": 3.63}, "method": "Learned potentials made this structure. NEP89 quenched the two films, and PET-MAD relaxed them, and then, with every mass set to 25 u, melted the middle of the stack at 5000 K, held it at 3200 K for 4.5 ps, cooled it to 1400 K in 9 ps and then to 100 K, and relaxed it. r²SCAN at 500 eV (PAW, Γ point, dipole correction) then relaxed it for up to 12 steps, towards 0.12 eV/Å. Atoms tagged 0 stayed where the potentials put them, and those tagged 2 moved as one body. The undoped stacks' and crystalline oxides' values were calculated beforehand in the DFT code, with the same PAW files. A threshold shift is the vacuum step of a blank, which is the same stack with a layer of HfO₂, less this stack's.", "check_against_measurements": "This method missed its check: for six elements, differences between mean shifts were 0.32 V off, where 0.25 was allowed and predicting no change gives 0.44. That supports a large change's direction, and not its size. The other quantities are unchecked. No measured shift was compared for In. No measured shift was compared for Mo.", "limits": "There is no silicon channel, gate metal or fixed charge, and the layer was put at the interface by hand. The potentials have no explicit long-range electrostatics. PET-MAD's energies favour large dipoles more than r²SCAN's do, so it probably exaggerates differences between layers. The slab's free faces can set its gap. The melt's height is fixed by an assumed volume for each oxide, which the added thickness mostly repeats.", "note": "This is one small glass. Its step scatters from glass to glass by 0.6 to 1.2 V, depending on the layer, so only the mean of many is a prediction. A state's shares are as the DFT code divides it among the atoms, and another division would give other shares.", "zero_of_the_shifts": "The blank only adds HfO₂ to HfO₂, which should shift nothing, yet its vacuum step lies 0.26 ± 0.05 V from that of the stack with no layer, for an unknown cause. So the zero of these shifts is unsure by about that much, and those from the blank were mostly more negative than the measured ones. This layer's mean shift is negative from the blank and positive from the stack with no layer, so the calculation doesn't show which way it moves a threshold.", "threshold_shift_of_all_cells_V": {"mean": -0.236, "standard_error": 0.079, "cells": 126, "mean_from_the_stack_with_no_layer": 0.022}, "r2SCAN": {"vacuum_step_hafnia_less_silica_eV": -1.935, "slab_gap_eV": 2.157, "highest_filled_state_shares": {"O": 0.94, "Si": 0.0, "Hf": 0.0, "Mo": 0.01, "In": 0.04}, "lowest_empty_state_shares": {"O": 0.38, "Si": 0.0, "Hf": 0.03, "Mo": 0.58, "In": 0.0}, "threshold_shift_V": 0.376, "largest_force_left_eV_per_angstrom": 0.062, "dopants": {"In": {"effective_coordination_number": 4.48, "oxygen_bond_angstrom": 2.11, "share_of_its_oxygens_on_Si": 0.2, "share_of_its_oxygens_on_Hf": 0.67}, "Mo": {"effective_coordination_number": 3.73, "oxygen_bond_angstrom": 1.783, "share_of_its_oxygens_on_Si": 0.06, "share_of_its_oxygens_on_Hf": 0.71}}, "Si_O_Si_bridges": 46, "oxygens_on_one_Si": 4, "O_O_bonds": 0}, "structure_from_the_learned_potentials": {"cell_angstrom": [10.5, 10.5, 30.0], "elements": "O O Si O O O O Si Si O O Si O O O Si O O Si Si Si O O Si O O O Si O O Si Si O O O O O Si Si O O O Si Si O O Si O O Si O O O O O O O O O Si O Si Si O O O O Si Si O O Si O Hf O Hf O Hf Hf O O Hf Hf O O O O Hf O O O O O O O Hf O Hf O Hf O Hf O O Hf O O Hf O O O Hf O Hf O O O O O Hf O O O Hf O O O O Hf Hf O Hf Hf Hf O O O Hf O O O O O Hf Mo O O In O O O O O O O Mo O O O O O O O O O In Mo In In Mo", "tags": "01110100010100111001001000001100110001001010111011101010000110101111011111221112112122221122211211111212211122222222111112111212122112122221122211111111111111111111111111", "positions_angstrom": [[2.293, 9.936, 7.24], [7.808, 0.618, 10.072], [4.674, 7.615, 12.173], [2.789, 5.507, 10.634], [10.026, 10.475, 7.445], [8.57, 7.906, 13.104], [7.614, 9.796, 6.136], [3.198, 8.731, 6.646], [0.568, 2.601, 8.713], [4.1, 1.45, 12.677], [9.346, 1.275, 5.348], [4.075, 0.114, 11.722], [1.461, 1.271, 8.721], [9.196, 4.045, 5.48], [6.132, 4.902, 10.442], [6.196, 6.41, 9.86], [3.684, 6.638, 13.036], [6.15, 9.936, 8.292], [1.002, 10.329, 8.139], [6.872, 4.194, 11.7], [3.392, 6.002, 7.522], [3.493, 7.612, 7.798], [7.741, 5.339, 12.474], [0.441, 7.893, 5.845], [5.853, 1.203, 6.33], [0.282, 7.858, 7.487], [1.754, 5.787, 7.588], [6.083, 5.442, 6.787], [7.501, 7.136, 10.594], [5.239, 0.284, 10.619], [0.398, 6.431, 8.297], [9.341, 2.633, 6.269], [4.946, 7.244, 10.57], [3.785, 3.115, 10.685], [2.081, 8.043, 5.573], [0.166, 2.857, 7.171], [4.703, 9.292, 6.164], [3.013, 4.189, 9.762], [6.062, 10.117, 6.675], [10.09, 9.16, 5.264], [8.755, 2.513, 17.201], [6.029, 2.026, 8.791], [2.584, 5.5, 13.412], [9.2, 10.286, 6.04], [0.781, 9.479, 9.516], [1.535, 3.725, 9.32], [1.474, 9.389, 10.983], [9.614, 5.577, 7.701], [9.388, 1.199, 12.093], [4.17, 3.033, 12.278], [9.792, 2.389, 9.677], [6.267, 6.156, 8.23], [5.868, 6.899, 17.929], [4.55, 5.86, 6.32], [2.612, 0.041, 11.061], [10.116, 6.56, 5.333], [7.469, 5.895, 6.014], [5.995, 3.833, 6.791], [8.076, 2.392, 7.248], [6.31, 0.569, 9.469], [4.347, 9.188, 12.462], [9.087, 5.544, 6.125], [8.744, 1.786, 10.766], [3.85, 4.76, 8.491], [2.249, 7.944, 11.001], [1.242, 5.923, 12.542], [6.37, 7.22, 20.435], [1.587, 6.482, 11.044], [6.465, 2.39, 7.273], [7.811, 3.039, 11.164], [0.405, 6.446, 9.906], [7.569, 6.95, 12.247], [6.47, 4.758, 21.073], [8.027, 0.726, 20.621], [4.673, 0.531, 22.727], [8.165, 1.793, 24.305], [3.278, 4.012, 17.04], [1.117, 6.098, 20.635], [2.745, 3.394, 19.441], [6.411, 2.944, 24.734], [4.338, 1.961, 18.705], [6.549, 8.705, 18.924], [9.911, 4.379, 23.203], [7.496, 0.086, 18.779], [4.672, 5.781, 22.721], [9.918, 0.502, 24.68], [1.162, 0.536, 22.722], [4.667, 7.04, 24.303], [1.795, 0.109, 18.821], [8.484, 10.025, 14.968], [9.921, 8.194, 24.732], [8.168, 8.509, 22.919], [4.67, 8.508, 22.914], [0.625, 0.496, 15.62], [6.28, 1.287, 16.306], [4.666, 1.793, 24.306], [6.214, 1.898, 20.657], [4.726, 6.062, 20.698], [6.418, 9.851, 21.012], [4.79, 2.397, 16.872], [2.881, 9.808, 20.982], [1.163, 1.794, 24.304], [2.382, 9.35, 16.916], [1.162, 3.26, 22.913], [1.164, 7.044, 24.299], [3.079, 1.906, 20.845], [1.238, 4.844, 19.047], [10.036, 3.511, 18.858], [6.422, 0.503, 24.677], [4.665, 3.255, 22.911], [2.914, 5.751, 24.665], [9.918, 9.631, 23.206], [8.161, 5.786, 22.722], [2.914, 4.374, 23.2], [8.162, 3.259, 22.915], [1.157, 5.784, 22.719], [0.828, 2.513, 20.041], [2.852, 4.654, 21.113], [8.492, 7.786, 19.095], [8.012, 0.509, 16.761], [3.012, 7.176, 20.348], [2.915, 8.191, 24.731], [8.621, 2.452, 19.866], [4.653, 0.644, 20.502], [0.855, 7.84, 18.928], [6.416, 5.751, 24.679], [9.903, 4.658, 20.965], [6.415, 8.193, 24.736], [2.811, 8.736, 18.936], [6.421, 9.626, 23.208], [8.173, 0.536, 22.724], [1.271, 0.71, 20.674], [8.348, 6.128, 20.614], [6.414, 4.378, 23.205], [7.316, 8.962, 16.991], [9.913, 2.945, 24.732], [2.915, 0.502, 24.673], [8.167, 7.041, 24.307], [2.914, 2.943, 24.731], [10.392, 4.623, 16.814], [9.979, 7.152, 21.035], [1.167, 8.511, 22.909], [9.912, 5.752, 24.675], [2.918, 9.627, 23.206], [4.562, 5.832, 17.319], [4.673, 9.554, 18.982], [9.904, 10.357, 20.94], [8.083, 4.478, 16.618], [6.124, 7.379, 12.882], [9.874, 10.07, 17.726], [0.531, 9.3, 12.249], [1.094, 2.995, 14.921], [8.382, 4.934, 18.838], [2.088, 5.431, 14.996], [5.674, 3.555, 12.597], [1.819, 0.562, 16.808], [6.094, 3.945, 17.4], [4.79, 5.728, 15.648], [4.434, 4.803, 19.161], [3.254, 1.329, 16.039], [7.688, 5.939, 15.381], [1.333, 2.5, 17.581], [3.151, 3.993, 13.116], [9.856, 7.554, 16.503], [3.255, 6.989, 17.655], [6.718, 3.497, 19.427], [1.459, 4.059, 16.144], [7.94, 7.915, 15.236], [9.381, 9.978, 13.113], [9.867, 8.345, 18.033]]}, "structure_after_r2SCAN": {"cell_angstrom": [10.5, 10.5, 30.0], "elements": "O O Si O O O O Si Si O O Si O O O Si O O Si Si Si O O Si O O O Si O O Si Si O O O O O Si Si O O O Si Si O O Si O O Si O O O O O O O O O Si O Si Si O O O O Si Si O O Si O Hf O Hf O Hf Hf O O Hf Hf O O O O Hf O O O O O O O Hf O Hf O Hf O Hf O O Hf O O Hf O O O Hf O Hf O O O O O Hf O O O Hf O O O O Hf Hf O Hf Hf Hf O O O Hf O O O O O Hf Mo O O In O O O O O O O Mo O O O O O O O O O In Mo In In Mo", "tags": "01110100010100111001001000001100110001001010111011101010000110101111011111221112112122221122211211111212211122222222111112111212122112122221122211111111111111111111111111", "positions_angstrom": [[2.293, 9.936, 7.24], [7.955, 0.578, 9.882], [4.835, 7.596, 12.174], [2.83, 5.455, 10.644], [10.026, 10.475, 7.445], [8.833, 7.76, 12.836], [7.614, 9.796, 6.136], [3.198, 8.731, 6.646], [0.568, 2.601, 8.713], [4.13, 1.421, 12.635], [9.346, 1.275, 5.348], [4.244, 0.082, 11.688], [1.461, 1.271, 8.721], [9.196, 4.045, 5.48], [6.151, 4.83, 10.386], [6.231, 6.348, 9.832], [3.825, 6.625, 13.005], [6.15, 9.936, 8.292], [1.002, 10.329, 8.139], [6.893, 4.104, 11.626], [3.392, 6.002, 7.522], [3.493, 7.612, 7.798], [7.841, 5.234, 12.315], [0.441, 7.893, 5.845], [5.853, 1.203, 6.33], [0.282, 7.858, 7.487], [1.754, 5.787, 7.588], [6.083, 5.442, 6.787], [7.586, 7.045, 10.46], [5.515, 0.292, 10.73], [0.398, 6.431, 8.297], [9.341, 2.633, 6.269], [5.04, 7.21, 10.581], [3.826, 3.064, 10.623], [2.081, 8.043, 5.573], [0.166, 2.857, 7.171], [4.703, 9.292, 6.164], [3.029, 4.153, 9.742], [6.062, 10.117, 6.675], [10.09, 9.16, 5.264], [8.786, 2.295, 16.808], [6.029, 2.026, 8.791], [2.684, 5.51, 13.324], [9.2, 10.286, 6.04], [0.816, 9.488, 9.526], [1.55, 3.716, 9.31], [1.682, 9.389, 10.893], [9.614, 5.577, 7.701], [9.461, 1.095, 11.99], [4.201, 2.998, 12.208], [9.804, 2.469, 9.686], [6.267, 6.156, 8.23], [5.937, 6.632, 17.555], [4.55, 5.86, 6.32], [2.893, -0.039, 10.832], [10.116, 6.56, 5.333], [7.469, 5.895, 6.014], [5.995, 3.833, 6.791], [8.076, 2.392, 7.248], [6.407, 0.572, 9.437], [4.477, 9.162, 12.46], [9.087, 5.544, 6.125], [8.792, 1.722, 10.702], [3.85, 4.76, 8.491], [2.363, 7.908, 10.862], [1.331, 6.003, 12.516], [6.481, 7.007, 20.022], [1.653, 6.482, 10.991], [6.465, 2.39, 7.273], [7.747, 2.862, 11.157], [0.427, 6.43, 9.907], [7.737, 6.847, 12.08], [6.544, 4.534, 20.612], [8.11, 0.507, 20.162], [4.757, 0.317, 22.245], [8.249, 1.579, 23.824], [3.346, 3.792, 16.675], [1.228, 5.886, 20.155], [2.83, 3.166, 18.97], [6.495, 2.73, 24.253], [4.432, 1.709, 18.228], [6.611, 8.485, 18.487], [9.995, 4.164, 22.722], [7.547, -0.126, 18.345], [4.756, 5.567, 22.24], [10.002, 0.288, 24.198], [1.245, 0.322, 22.241], [4.751, 6.826, 23.821], [1.899, -0.112, 18.332], [8.532, 9.85, 14.661], [10.004, 7.98, 24.251], [8.252, 8.295, 22.438], [4.754, 8.294, 22.433], [0.662, 0.32, 15.159], [6.322, 1.064, 15.865], [4.75, 1.579, 23.824], [6.283, 1.67, 20.212], [4.827, 5.85, 20.231], [6.496, 9.63, 20.546], [4.853, 2.184, 16.4], [2.96, 9.589, 20.506], [1.246, 1.579, 23.823], [2.435, 9.143, 16.405], [1.246, 3.046, 22.432], [1.248, 6.83, 23.818], [3.156, 1.677, 20.366], [1.346, 4.631, 18.555], [10.085, 3.326, 18.475], [6.505, 0.288, 24.196], [4.749, 3.041, 22.429], [2.998, 5.537, 24.184], [10.002, 9.416, 22.725], [8.244, 5.572, 22.241], [2.997, 4.16, 22.719], [8.246, 3.045, 22.434], [1.24, 5.57, 22.238], [0.904, 2.287, 19.587], [2.924, 4.44, 20.638], [8.566, 7.567, 18.611], [8.057, 0.338, 16.37], [3.119, 6.959, 19.865], [2.999, 7.977, 24.25], [8.682, 2.245, 19.461], [4.727, 0.423, 20.02], [0.969, 7.605, 18.446], [6.5, 5.537, 24.197], [10.005, 4.441, 20.465], [6.499, 7.978, 24.255], [2.903, 8.51, 18.438], [6.504, 9.412, 22.727], [8.257, 0.321, 22.243], [1.348, 0.482, 20.187], [8.418, 5.934, 20.149], [6.498, 4.164, 22.724], [7.28, 8.766, 16.572], [9.996, 2.731, 24.251], [2.999, 0.288, 24.192], [8.25, 6.827, 23.825], [2.998, 2.728, 24.249], [10.376, 4.396, 16.457], [10.075, 6.926, 20.543], [1.251, 8.296, 22.427], [9.995, 5.538, 24.194], [3.002, 9.412, 22.724], [4.64, 5.585, 16.896], [4.747, 9.325, 18.503], [9.987, 10.122, 20.467], [8.133, 4.256, 16.195], [6.338, 7.367, 12.823], [9.933, 9.864, 17.34], [0.918, 9.419, 12.278], [1.17, 2.922, 14.523], [8.414, 4.728, 18.414], [2.147, 5.378, 14.887], [5.694, 3.534, 12.569], [1.887, 0.353, 16.328], [6.153, 3.709, 16.948], [4.905, 5.445, 15.233], [4.536, 4.555, 18.729], [3.306, 1.127, 15.558], [7.724, 5.765, 15.045], [1.423, 2.282, 17.139], [3.192, 3.986, 13.018], [9.92, 7.412, 16.042], [3.359, 6.784, 17.183], [6.769, 3.264, 18.972], [1.49, 3.889, 15.835], [7.946, 7.736, 14.882], [9.632, 9.856, 12.962], [9.965, 8.137, 17.598]]}, "run_times": ["melt and quench of 2 cells with the learned potential PET-MAD, 64 runs (170 atoms): 1,964 to 9,350 s each on 4 vCPUs (AMD EPYC, Intel Xeon).", "r²SCAN relaxation, 128 runs (170 atoms): 116 to 1,309 s each on 16 vCPUs (AMD EPYC, Intel Xeon).", "HSE06 single point, 4 runs (170 atoms): 805 to 995 s each on 16 vCPUs (Intel Xeon)."]}